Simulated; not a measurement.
{"formula": "FeGaCl5", "space_group": "C2/c", "property": "band gap", "method": {"name": "HSE06, without phonons or spin–orbit coupling", "program": "dft", "known_error": "In our tests on 44 magnetic insulators of 3d metals, HSE06 missed the measured gap, mostly an edge of absorption, by 0.7 eV on average, and was usually too wide."}, "notes": ["Excitations within a partly filled d shell can absorb light far below this gap.", "Coordinates of k are in the reciprocal axes of the conventional cell.", "The remaining notes are on the crystal's structure and ground state.", "r²SCAN+U+rVV10 can choose the wrong magnetic order, or give one to a crystal that really has none."], "structure": {"cell": {"a": 7.948, "b": 10.96, "c": 8.755, "beta": 112.19}, "sites": [["Fe", "4a", 0, 0, 0], ["Ga", "4e", 0, 0.304, 0.25], ["Cl", "4e", 0, 0.9144, 0.25], ["Cl", "8f", 0.1564, 0.1931, 0.1431], ["Cl", "8f", 0.1768, 0.421, 0.4496]], "relaxed_in": "r²SCAN+U+rVV10 (U = 2.5 eV on Fe)", "starting_structure": "a calculated one from the Alexandria database"}, "values": {"band_gap_eV": 4.0, "gap_type": "indirect, but nearly direct", "valence_top_at": "zone-boundary point k = (0, 1, 0)", "conduction_bottom_at": "Γ", "least_direct_gap_eV": 4.02, "least_direct_gap_at": "zone-boundary point k = (0.5, 0.5, 0)", "sizes_of_the_largest_moments_within_atomic_spheres_μB": {"Fe": 3.57}}, "ground_state": {"method": "r²SCAN+U+rVV10", "program": "dft", "energy_above_hull_meV_per_atom": 20, "band_gap_eV": 3.35, "magnetic_order": "antiferromagnetic"}, "run_times": {"this_property": ["HSE06 single point with band energies (14 atoms, 18 k-points, bands at 4 k-points, spin-polarised): 52 s on 16 vCPUs (Intel Xeon)."]}}